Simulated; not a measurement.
{"material": "amorphous Zr₆₃Ta₂₀La₁₇ oxide", "nominal_atomic_percent": {"La": 5.64, "O": 66.83, "Ta": 6.63, "Zr": 20.9}, "how_its_cells_were_made": "The learned potential PET-MAD-S 1.6 cooled 6 melts of about 98 atoms (starting temperature 3800 to 4200 K) at 83 to 92 K/ps, with its pressure corrected to DFT's, to 45% of their starting temperature, and then to 300 K in a few ps. VASP, in r²SCAN+rVV10 without spin, then relaxed each glass's atoms and volume at 0 K. Springs kept the hot anions from pairing. So fast a quench leaves more disorder than a real glass has, and the composition may really crystallise or unmix.", "cell": "Number 3 of 6. One cell's values scatter about the glass's.", "atoms_in_the_cell": {"La": 5, "O": 67, "Ta": 7, "Zr": 21}, "structure": {"method": "A learned potential's quench, last relaxed in r²SCAN+rVV10 by our DFT code.", "cubic_cell_side_angstrom": 10.98, "positions_angstrom": {"La": [[2.85, 8.02, 5.79], [2.74, 7.33, 9.76], [8.36, 0.05, 1.07], [10.42, 7.33, 1.83], [5.3, 4.69, 1.04]], "O": [[6.9, 8.45, 9.11], [3.44, 4.52, 2.95], [5.37, 3.2, 8.01], [7.25, 1.54, 2.47], [10.04, 9.19, 5.62], [5.07, 0.82, 7.28], [4.06, 9.03, 8.78], [9.95, 3.86, 6.76], [4.47, 9.76, 6.13], [0.53, 7.29, 10.63], [7.66, 3.08, 6.06], [1.0, 10.42, 3.68], [0.99, 4.43, 5.63], [7.21, 10.81, 9.87], [1.6, 8.2, 2.06], [1.87, 10.1, 6.3], [3.53, 6.7, 7.5], [3.09, 2.64, 4.62], [6.49, 4.04, 3.37], [4.65, 0.42, 9.68], [1.11, 3.22, 1.07], [6.59, 2.81, 10.68], [10.88, 1.1, 5.58], [9.41, 2.97, 0.57], [7.39, 0.64, 7.48], [9.24, 3.2, 3.82], [9.65, 10.94, 7.74], [4.91, 4.35, 5.62], [1.67, 0.45, 0.58], [8.27, 5.45, 5.13], [6.72, 5.36, 8.91], [1.98, 2.53, 9.42], [2.79, 5.88, 0.82], [9.31, 9.4, 2.62], [8.33, 0.75, 4.99], [5.35, 6.63, 2.5], [3.71, 3.03, 0.69], [9.21, 6.61, 7.19], [6.43, 6.05, 6.58], [5.75, 1.63, 4.91], [5.52, 7.12, 10.82], [1.02, 5.07, 9.03], [3.02, 4.04, 7.06], [3.15, 0.68, 3.01], [0.91, 7.81, 7.85], [0.96, 2.43, 3.45], [10.06, 6.94, 4.25], [9.97, 1.08, 2.47], [6.29, 10.04, 3.91], [10.1, 0.46, 10.48], [3.64, 9.26, 0.47], [3.94, 8.78, 3.12], [7.5, 9.21, 6.62], [7.53, 5.22, 0.45], [10.56, 4.88, 2.59], [1.81, 6.37, 4.1], [9.61, 8.77, 8.69], [2.62, 1.44, 6.8], [10.87, 2.04, 8.31], [7.04, 7.59, 4.12], [6.41, 9.32, 1.23], [3.94, 5.04, 9.66], [1.46, 10.57, 8.84], [8.14, 2.84, 8.63], [9.2, 5.12, 9.3], [4.19, 6.5, 4.67], [8.86, 7.38, 10.78]], "Ta": [[5.83, 8.58, 2.87], [10.51, 2.92, 2.24], [8.24, 3.77, 10.35], [7.18, 6.8, 10.11], [0.78, 0.98, 9.91], [7.36, 2.44, 4.05], [8.09, 9.9, 8.32]], "Zr": [[3.46, 10.69, 7.78], [9.22, 1.81, 6.83], [2.35, 4.14, 10.56], [4.36, 2.48, 6.31], [10.4, 6.84, 9.12], [9.98, 10.64, 4.05], [3.09, 6.79, 2.61], [1.77, 0.93, 4.91], [0.16, 9.6, 7.33], [1.0, 3.61, 7.63], [2.9, 4.76, 4.94], [6.12, 5.69, 4.53], [5.28, 9.57, 10.34], [6.24, 10.76, 5.78], [6.2, 1.64, 8.96], [2.76, 2.59, 2.41], [8.1, 4.79, 7.23], [10.24, 4.96, 4.62], [2.42, 10.08, 1.92], [4.8, 5.22, 7.74], [8.63, 7.6, 5.52]]}}, "density": {"method": "The volume that VASP's r²SCAN+rVV10 gave after the learned potential's quench.", "known_error": "It was 4% from the measured density (root mean square) in 45 oxide glasses and dense films.", "g_per_cm3": 6.21}, "thermal_conductivity": {"method": "Calculated by the harmonic theory of Allen and Feldman, in r²SCAN+rVV10 without spin, by our plane-wave PAW DFT code. That relaxed the cell's atoms again at its volume, to 0.003 eV/Å, and found its force constants by perturbation theory, at 500 eV and Γ. They were interpolated to 4×4×4 wavevectors, with the long-ranged forces of the Born charges. A mode's diffusivity sums its couplings to the others by the heat flux, and we gave that sum's delta function a Gaussian's standard deviation of 1.1 meV, which is four spacings of the lower half of the modes. The modes have Bose–Einstein statistics, and the structure is frozen at every temperature. Anharmonicity, the long free paths of sound waves, any electrons' heat and a film's interfaces are left out.", "known_error": "It usually reads low, and it failed its check on films. For about 55 bulk oxide glasses at room temperature, it gave a median 0.8 of the measured value, and 0.65 to 1.1 for eight in ten. About a quarter of those were measured as diffusivities, which we multiplied by our own heat capacities. For 19 oxide and nitride films the median was 0.8 too, but that range was 0.5 to 1.6, and it predicted the changes between one laboratory's films no better than assuming none. In–Zn and In–Ga–Zn oxides read 0.45 to 0.75, and no oxide of Hf or Zr could be checked. Other temperatures are nearly unchecked, and the cold values can be much lower still, as Si₃N₄'s was at 100 K.", "at_300_k_w_per_m_k": 0.854, "along_x_y_and_z_at_300_k_w_per_m_k": [0.858, 0.876, 0.829], "by_temperature_w_per_m_k": {"100 K": 0.418, "150 K": 0.583, "200 K": 0.705, "250 K": 0.792, "300 K": 0.854, "400 K": 0.932, "500 K": 0.975, "600 K": 1.0}}, "dielectric_response": {"method": "Perturbation theory in r²SCAN+rVV10 by our DFT code, on a shifted 2×2×2 mesh, with the ions' part from the harmonic modes at Γ. One soft mode can dominate that part in a cell.", "known_error": "These weren't themselves checked against measurements. In 356 oxide cells both constants were a median 2% above those of a method in VASP, whose static constant erred by about 25% against measured oxides. That one was 1.6 to 1.8 times too high for five of nine films with much La or Zr, and only 0.4 to 0.6 of the four highest measured constants, those of Nb₂O₅, SrTa₂O₆, LaLuO₃ and a bismuth borate.", "electronic_dielectric_constant": 4.52, "static_dielectric_constant": 20.2, "mean_born_charges_e": {"La": 4.47, "O": -2.53, "Ta": 5.83, "Zr": 5.07}}, "run_times": ["r²SCAN+rVV10 relaxation, perturbation theory with a field and Allen–Feldman sums in our DFT code (100 atoms): 569 s on 16 vCPUs (AMD EPYC)."]}